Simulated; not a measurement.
{"formula": "YNiBN", "space_group": "P4/nmm", "property": "electric field gradients and quadrupole couplings", "method": {"name": "r²SCAN", "program": "dft", "known_error": "In our tests on 74 crystals, 83 quadrupole couplings of various elements lay typically 10% from the measured ones, and within 25% four times in five, though small ones can be far off."}, "notes": ["The gradients are for atoms at rest. Vzz is the tensor's principal value of largest size. A coupling is the size of eQVzz/h, for the isotope's tabulated quadrupole moment Q (Stone, IAEA, INDC(NDS)-0833, 2021)."], "caution": "Some of these results are doubtful; see the notes after them.", "structure": {"origin_choice": 2, "cell": {"a": 3.472, "c": 7.531}, "sites": [["Y", "2c", 0.25, 0.25, 0.3314], ["Ni", "2a", 0.75, 0.25, 0], ["B", "2c", 0.25, 0.25, 0.8393], ["N", "2c", 0.25, 0.25, 0.6449]], "relaxed_in": "r²SCAN", "starting_structure": "a calculated one, made by putting other elements into a structure from the Materials Project or the Crystallography Open Database and relaxing it with the learned potential PET-OMat"}, "values": {"sites": {"Y": {"Vzz_1e21_V_per_m2": -2.92, "asymmetry": 0.0}, "Ni": {"Vzz_1e21_V_per_m2": null}, "B": {"Vzz_1e21_V_per_m2": -1.43, "asymmetry": 0.0, "Vzz_axis": "along c (towards a neighbouring N)", "isotope": "11B", "quadrupole_coupling_size_MHz": 1.4, "highest_NQR_line_MHz": 0.7}, "N": {"Vzz_1e21_V_per_m2": -1.03, "asymmetry": 0.0, "isotope": "14N", "quadrupole_coupling_size_MHz": 0.51, "highest_NQR_line_MHz": 0.383}}}, "ground_state": {"method": "r²SCAN", "program": "dft", "energy_above_hull_meV_per_atom": 0, "magnetic_order": "none"}, "notes_on_the_results": {"notes": ["In 10²¹ V/m², Vzz comes out as +0.33 (asymmetry 0.00) at Ni. That isn't given as a value, since it changes much with the k-points.", "By Löwdin's projections, B's p orbital along the axis of Vzz holds 0.89 electrons, and the two across it 0.86 each on average. These counts move charge from anions to cations, so they compare only between sites with like neighbours, and to about 0.03 electron. In our tests an imbalance of under 0.2 electron followed the gradient poorly.", "At Y and N, a coarser mesh of k-points may change the gradient by up to a quarter, or by 0.04 × 10²¹ V/m² where it is small."]}, "run_times": {"this_property": ["r²SCAN single point with electric field gradients (8 atoms, 4,536 k-points): 10 s on 16 vCPUs (AMD EPYC).", "r²SCAN single point with electric field gradients (8 atoms, 1,944 k-points): 21 s on 4 vCPUs (AMD EPYC).", "r²SCAN single point (8 atoms, 968 k-points): 13 s on 4 vCPUs (AMD EPYC).", "Together these used 4.9 vCPU-minutes."]}}